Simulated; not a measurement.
{"material": "amorphous SiO₂/largely crystalline HfO₂ with an oxide layer of 50% In and 50% La, at 10.9×10¹⁴ cations/cm²", "family": "thinner and thicker dipole layers between amorphous silica and largely crystalline hafnia", "design": {"dopant": "In", "codopant": "La", "share": 50, "cations": 12}, "added_cations_1e14_per_cm2": {"In": 5.44, "La": 5.44}, "method": "Learned potentials made this structure. NEP89 quenched the two films, and PET-MAD relaxed them, and then, with every mass set to 25 u, melted the middle of the stack at 5000 K, held it at 3200 K for 4.5 ps, cooled it to 1400 K in 9 ps and then to 100 K, and relaxed it. r²SCAN at 500 eV (PAW, Γ point, dipole correction) then relaxed it for up to 12 steps, towards 0.12 eV/Å. Atoms tagged 0 stayed where the potentials put them, and those tagged 2 moved as one body. The undoped stacks' and crystalline oxides' values were calculated beforehand in the DFT code, with the same PAW files. A threshold shift is the vacuum step of a blank, which is the same stack with a layer of HfO₂, less this stack's. The blank's layer has as many cations as this one. What HSE06 adds to the blank is taken from a blank with eight. No cell was tested for whether bonds still join the silica to the hafnia.", "check_against_measurements": "At this dose the method failed its check. With La, Al and Y, mean shifts from the blank were 0.37 V off, where predicting no shift gives 0.29, though the three came out in the measured order. From the stack with no layer, which wasn't the check's zero, they were 0.20 V off. The measured values were interpolated or scaled from other doses, and the other elements and quantities are unchecked at this one. No measured shift was compared for In. Measured with La alone, in other stacks: −55 mV for each 10¹⁴/cm² (Suarez-Segovia et al., IEEE Electron Device Letters), and −0.35 V from a cap of unknown dose (Sato et al., VLSI Symposium 2008).", "limits": "There is no silicon channel, gate metal or fixed charge, and the layer was put at the interface by hand. The potentials have no explicit long-range electrostatics. PET-MAD's energies favour large dipoles more than r²SCAN's do, so it probably exaggerates differences between layers. The slab's free faces can set its gap. The melt's height is fixed by an assumed volume for each oxide, which the added thickness mostly repeats.", "note": "This is one small glass. Its step scatters from glass to glass by 0.6 to 1.2 V, depending on the layer, so only the mean of many is a prediction. A state's shares are as the DFT code divides it among the atoms, and another division would give other shares.", "zero_of_the_shifts": "The blank only adds HfO₂ to HfO₂, which should shift nothing, yet its vacuum step lies 0.41 ± 0.05 V from that of the stack with no layer, for an unknown cause. So the zero of these shifts is unsure by about that much, and those from the blank were mostly more negative than the measured ones.", "threshold_shift_of_all_cells_V": {"mean": -0.712, "standard_error": 0.066, "cells": 126, "mean_from_the_stack_with_no_layer": -0.309}, "r2SCAN": {"vacuum_step_hafnia_less_silica_eV": 0.04, "slab_gap_eV": 3.279, "highest_filled_state_shares": {"O": 0.95, "Si": 0.0, "Hf": 0.05, "La": 0.0, "In": 0.0}, "lowest_empty_state_shares": {"O": 0.53, "Si": 0.02, "Hf": 0.1, "La": 0.03, "In": 0.32}, "threshold_shift_V": -0.785, "largest_force_left_eV_per_angstrom": 0.326, "dopants": {"In": {"effective_coordination_number": 4.52, "oxygen_bond_angstrom": 2.113, "share_of_its_oxygens_on_Si": 0.5, "share_of_its_oxygens_on_Hf": 0.46}, "La": {"effective_coordination_number": 4.62, "oxygen_bond_angstrom": 2.407, "share_of_its_oxygens_on_Si": 0.48, "share_of_its_oxygens_on_Hf": 0.55}}, "Si_O_Si_bridges": 38, "oxygens_on_one_Si": 20, "O_O_bonds": 0}, "structure_from_the_learned_potentials": {"cell_angstrom": [10.5, 10.5, 30.0], "elements": "O O O Si O Si O Si O O O Si Si O Si O Si O O Si O O O Si Si O O O Si Si O Si O Si O Si O Si O Si O O Si O Si O O O O Si O O O O O O O O O O Si O Si O Si O O O O O Si O Hf Hf O Hf O O O O O O Hf O Hf Hf O Hf O Hf O O O O O Hf Hf Hf O O Hf O Hf O O O O Hf Hf O O O Hf O O O Hf O O Hf O O O Hf O O O O O O Hf O Hf O O O Hf O O Hf O O Hf O La O O In O O La O O O O O La O O La La In O O O O In In In In La O O O", "tags": "111010011010001111101001000000111001010101100100101101010011110010001110222112122122121111221112111212121121212122121122212221212111212212121221111111111111111111111111111111", "positions_angstrom": [[2.714, 5.757, 9.779], [3.54, 1.029, 11.962], [4.664, 0.602, 9.672], [3.048, 6.274, 8.259], [6.121, 6.207, 9.911], [3.704, 4.766, 5.793], [3.866, 1.414, 7.304], [3.684, 10.423, 10.826], [8.032, 6.543, 13.988], [5.513, 8.206, 5.179], [6.836, 4.564, 11.955], [8.765, 9.824, 6.111], [5.03, 0.634, 8.121], [2.208, 0.648, 5.355], [8.251, 7.385, 12.657], [7.149, 10.498, 11.28], [5.713, 7.366, 8.823], [1.126, 7.195, 15.316], [8.36, 1.656, 9.651], [8.962, 6.721, 6.303], [2.956, 3.169, 18.093], [8.94, 5.704, 7.582], [10.147, 10.12, 5.267], [3.648, 4.455, 13.679], [7.987, 1.631, 8.098], [7.657, 6.452, 5.332], [0.04, 3.918, 8.74], [5.44, 9.821, 7.229], [5.764, 9.775, 5.622], [8.961, 4.293, 8.379], [10.391, 9.614, 9.827], [6.275, 9.147, 11.123], [0.968, 1.434, 8.998], [3.611, 1.467, 5.703], [2.461, 5.691, 5.19], [1.312, 5.638, 14.776], [8.666, 0.412, 7.301], [7.538, 1.728, 14.48], [1.766, 6.825, 7.437], [1.089, 10.3, 8.975], [6.324, 6.992, 7.376], [8.008, 4.432, 9.674], [3.301, 4.393, 10.602], [6.371, 1.542, 8.171], [6.106, 6.777, 5.771], [10.098, 1.843, 17.057], [8.414, 3.063, 7.449], [5.112, 5.533, 5.367], [9.578, 8.334, 12.785], [1.471, 6.856, 5.828], [6.376, 8.665, 9.543], [10.247, 2.565, 11.107], [4.819, 0.511, 5.027], [3.403, 4.984, 12.134], [8.879, 8.308, 6.708], [4.626, 3.676, 10.144], [3.632, 4.993, 7.414], [3.628, 3.132, 5.381], [5.115, 4.273, 14.256], [4.658, 9.219, 11.352], [0.379, 7.697, 16.714], [2.421, 9.892, 9.907], [1.202, 9.896, 5.774], [1.726, 8.403, 5.294], [7.336, 5.478, 10.731], [1.096, 9.805, 7.378], [4.09, 7.516, 8.457], [7.354, 10.024, 5.295], [8.126, 0.203, 14.618], [2.009, 3.421, 10.487], [0.66, 2.825, 9.807], [10.402, 6.494, 5.561], [3.914, 9.374, 24.539], [9.171, 9.369, 24.551], [5.061, 0.621, 24.973], [3.5, 8.551, 18.11], [1.161, 4.058, 21.376], [0.134, 2.369, 23.155], [9.913, 6.501, 17.097], [5.386, 5.873, 23.154], [5.057, 4.124, 24.968], [0.96, 7.62, 21.263], [3.91, 5.871, 24.539], [7.917, 2.37, 22.968], [6.131, 2.217, 20.562], [1.252, 0.621, 23.437], [9.252, 4.424, 21.009], [8.012, 6.13, 17.636], [7.878, 0.146, 17.93], [1.478, 9.494, 20.574], [0.137, 9.371, 23.156], [7.912, 5.873, 22.968], [0.961, 0.775, 21.352], [4.097, 1.938, 20.227], [4.992, 9.978, 18.168], [1.246, 7.62, 23.433], [4.072, 1.322, 18.08], [2.66, 3.355, 20.116], [4.387, 6.823, 18.517], [2.62, 0.626, 24.912], [0.404, 3.772, 17.651], [10.314, 7.616, 24.966], [0.223, 5.842, 20.588], [5.056, 7.622, 24.97], [10.264, 0.655, 12.814], [6.538, 0.473, 21.263], [7.875, 0.622, 24.93], [3.004, 8.852, 14.548], [3.911, 2.371, 24.541], [6.479, 4.025, 21.368], [2.66, 5.868, 22.95], [10.272, 9.647, 19.502], [1.248, 4.119, 23.434], [2.665, 9.382, 22.951], [1.5, 8.12, 17.784], [5.392, 9.374, 23.16], [10.009, 2.502, 20.972], [6.249, 1.813, 13.453], [2.617, 4.122, 24.907], [9.168, 2.367, 24.551], [0.132, 5.868, 23.151], [6.365, 7.338, 21.178], [7.871, 7.622, 24.924], [6.502, 4.122, 23.45], [10.314, 4.118, 24.969], [3.266, 8.526, 20.223], [2.664, 2.369, 22.95], [0.672, 2.559, 19.375], [2.618, 7.623, 24.902], [2.305, 8.078, 12.828], [7.542, 5.652, 20.805], [1.111, 5.159, 18.981], [9.166, 5.867, 24.55], [10.046, 9.081, 16.35], [7.87, 4.12, 24.924], [7.92, 9.379, 22.969], [8.032, 2.113, 17.782], [10.318, 0.618, 24.971], [9.004, 6.735, 19.852], [6.506, 0.622, 23.454], [7.088, 2.096, 16.002], [5.391, 2.372, 23.16], [6.501, 7.622, 23.451], [8.332, 2.036, 19.933], [0.983, 7.114, 11.6], [2.361, 0.027, 18.576], [3.969, 8.217, 16.195], [4.221, 1.409, 14.057], [0.659, 5.405, 13.307], [3.875, 4.84, 20.27], [6.256, 2.353, 11.006], [6.86, 8.115, 12.23], [4.627, 9.889, 14.264], [7.313, 7.979, 17.745], [1.61, 10.167, 14.934], [8.976, 4.061, 17.853], [0.421, 2.801, 13.312], [2.947, 5.569, 14.662], [6.838, 5.304, 16.268], [4.863, 4.836, 17.552], [6.372, 9.582, 16.272], [0.392, 0.058, 17.708], [0.837, 4.425, 15.751], [6.729, 5.33, 19.01], [8.5, 2.997, 14.006], [5.986, 2.374, 18.506], [10.074, 9.793, 14.325], [7.12, 4.722, 14.183], [9.275, 0.391, 11.032], [4.345, 6.782, 20.686], [7.867, 9.326, 19.83], [4.262, 1.433, 16.181], [8.555, 6.46, 11.288], [2.852, 3.025, 13.81]]}, "structure_after_r2SCAN": {"cell_angstrom": [10.5, 10.5, 30.0], "elements": "O O O Si O Si O Si O O O Si Si O Si O Si O O Si O O O Si Si O O O Si Si O Si O Si O Si O Si O Si O O Si O Si O O O O Si O O O O O O O O O O Si O Si O Si O O O O O Si O Hf Hf O Hf O O O O O O Hf O Hf Hf O Hf O Hf O O O O O Hf Hf Hf O O Hf O Hf O O O O Hf Hf O O O Hf O O O Hf O O Hf O O O Hf O O O O O O Hf O Hf O O O Hf O O Hf O O Hf O La O O In O O La O O O O O La O O La La In O O O O In In In In La O O O", "tags": "111010011010001111101001000000111001010101100100101101010011110010001110222112122122121111221112111212121121212122121122212221212111212212121221111111111111111111111111111111", "positions_angstrom": [[2.64, 5.72, 9.724], [3.141, 0.9, 11.836], [4.596, 0.575, 9.655], [3.048, 6.274, 8.259], [6.01, 6.12, 9.843], [3.704, 4.766, 5.793], [3.866, 1.414, 7.304], [3.522, 10.358, 10.725], [7.772, 6.371, 13.9], [5.513, 8.206, 5.179], [6.707, 4.5, 11.892], [8.765, 9.824, 6.111], [5.03, 0.634, 8.121], [2.208, 0.648, 5.355], [7.995, 7.276, 12.62], [6.977, 10.397, 11.25], [5.685, 7.326, 8.809], [0.522, 7.074, 15.171], [8.367, 1.593, 9.658], [8.962, 6.721, 6.303], [1.834, 2.965, 17.782], [8.94, 5.704, 7.582], [10.147, 10.12, 5.267], [3.101, 4.313, 13.543], [7.987, 1.631, 8.098], [7.657, 6.452, 5.332], [0.04, 3.918, 8.74], [5.44, 9.821, 7.229], [5.764, 9.775, 5.622], [8.961, 4.293, 8.379], [10.319, 9.35, 9.753], [6.089, 9.063, 11.12], [0.652, 1.295, 9.113], [3.611, 1.467, 5.703], [2.461, 5.691, 5.19], [0.772, 5.554, 14.624], [8.666, 0.412, 7.301], [6.928, 1.56, 14.324], [1.766, 6.825, 7.437], [0.97, 10.202, 8.967], [6.324, 6.992, 7.376], [7.956, 4.39, 9.636], [3.189, 4.32, 10.507], [6.371, 1.542, 8.171], [6.106, 6.777, 5.771], [9.276, 1.744, 16.64], [8.414, 3.063, 7.449], [5.112, 5.533, 5.367], [9.264, 8.293, 12.679], [1.471, 6.856, 5.828], [6.333, 8.601, 9.553], [10.264, 2.894, 11.15], [4.819, 0.511, 5.027], [2.937, 4.896, 12.02], [8.879, 8.308, 6.708], [4.623, 3.743, 10.208], [3.632, 4.993, 7.414], [3.628, 3.132, 5.381], [4.598, 4.065, 14.006], [4.478, 9.161, 11.281], [-0.338, 7.546, 16.527], [2.354, 9.802, 9.741], [1.202, 9.896, 5.774], [1.726, 8.403, 5.294], [7.208, 5.398, 10.668], [1.096, 9.805, 7.378], [4.09, 7.516, 8.457], [7.354, 10.024, 5.295], [7.564, 0.069, 14.469], [2.145, 3.189, 10.063], [0.608, 2.79, 9.807], [10.402, 6.494, 5.561], [2.793, 9.166, 24.224], [8.049, 9.161, 24.236], [3.939, 0.413, 24.658], [2.664, 8.406, 17.896], [0.088, 3.808, 21.072], [-0.987, 2.161, 22.839], [9.094, 6.402, 16.809], [4.265, 5.665, 22.839], [3.935, 3.916, 24.653], [-0.021, 7.396, 20.961], [2.789, 5.662, 24.223], [6.795, 2.161, 22.653], [5.129, 2.037, 20.257], [0.13, 0.413, 23.121], [8.211, 4.233, 20.732], [7.226, 6.029, 17.435], [7.244, 0.067, 17.722], [0.563, 9.266, 20.319], [-0.984, 9.162, 22.84], [6.79, 5.664, 22.652], [-0.085, 0.564, 21.044], [3.109, 1.791, 19.872], [4.118, 9.905, 17.906], [0.125, 7.412, 23.117], [3.086, 1.176, 17.776], [1.618, 3.163, 19.812], [3.506, 6.639, 18.305], [1.499, 0.418, 24.596], [-0.416, 3.554, 17.336], [9.192, 7.407, 24.651], [-0.787, 5.626, 20.315], [3.935, 7.413, 24.654], [9.719, 0.674, 12.663], [5.48, 0.272, 20.948], [6.753, 0.413, 24.614], [2.454, 8.778, 14.34], [2.79, 2.162, 24.226], [5.388, 3.862, 21.052], [1.538, 5.659, 22.634], [9.318, 9.368, 19.293], [0.126, 3.911, 23.118], [1.544, 9.174, 22.636], [0.73, 7.797, 17.69], [4.27, 9.166, 22.844], [8.988, 2.31, 20.695], [5.733, 1.614, 13.196], [1.496, 3.914, 24.592], [8.047, 2.158, 24.235], [-0.99, 5.66, 22.835], [5.35, 7.128, 20.887], [6.75, 7.413, 24.609], [5.381, 3.913, 23.135], [9.192, 3.91, 24.653], [2.384, 8.366, 19.997], [1.543, 2.16, 22.635], [-0.4, 2.284, 19.064], [1.496, 7.415, 24.586], [1.969, 7.888, 12.629], [6.52, 5.437, 20.506], [0.143, 4.904, 18.757], [8.044, 5.659, 24.234], [9.435, 8.974, 16.156], [6.749, 3.912, 24.609], [6.799, 9.17, 22.653], [7.11, 2.058, 17.573], [9.196, 0.41, 24.656], [8.016, 6.524, 19.562], [5.385, 0.414, 23.138], [6.229, 1.826, 15.772], [4.269, 2.163, 22.845], [5.38, 7.414, 23.136], [7.282, 1.911, 19.69], [0.661, 6.89, 11.397], [1.418, -0.162, 18.287], [3.237, 8.046, 16.008], [3.694, 1.342, 13.86], [0.231, 5.336, 13.121], [2.804, 4.632, 20.043], [6.175, 2.3, 10.966], [6.583, 7.993, 12.227], [4.11, 9.808, 14.176], [6.484, 7.869, 17.575], [1.065, 10.078, 14.649], [8.108, 3.914, 17.533], [-0.173, 2.763, 13.363], [2.421, 5.382, 14.611], [6.03, 5.311, 16.0], [4.009, 4.755, 17.198], [5.658, 9.518, 16.091], [-0.703, 0.016, 17.634], [0.176, 4.34, 15.526], [5.831, 5.116, 18.666], [7.866, 2.872, 13.98], [5.056, 2.242, 18.194], [9.538, 9.787, 14.19], [6.598, 4.666, 14.067], [9.055, 0.043, 10.873], [3.316, 6.55, 20.454], [6.903, 9.134, 19.651], [3.399, 1.443, 15.918], [8.363, 6.434, 11.213], [2.263, 2.926, 13.623]]}, "run_times": ["melt and quench of 2 cells with the learned potential PET-MAD, 64 runs (174 atoms): 2,218 to 4,965 s each on 4 vCPUs (AMD EPYC, Intel Xeon).", "r²SCAN relaxation, 128 runs (174 atoms): 149 to 1,180 s each on 16 vCPUs (AMD EPYC, Intel Xeon).", "HSE06 single point, 4 runs (174 atoms): 470 to 795 s each on 16 vCPUs (AMD EPYC, Intel Xeon)."]}